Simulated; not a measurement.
{"formula": "Mg6InSn2", "space_group": "Immm", "property": "optical response and colour of a metal", "method": {"name": "r²SCAN", "program": "dft", "known_error": "In our tests on 21 metals, its reflectance near 633 nm missed the measured one by 4 percentage points in the median, but by 19 to 28 in copper, TiN and AuAl₂, and in an earlier test by 38 in VN."}, "notes": ["The spectrum is that of independent particles, without local fields or spin–orbit coupling. The free electrons' damping isn't calculated, but taken as 0.1 eV. The transitions between bands are smeared by 0.1 eV, and their lifetimes, which would smooth peaks and dips, are left out.", "A reflectance is a flat surface's at normal incidence, and the colour is that of its mirror reflection in daylight. They and ε are means over polarisations. The film is free-standing and has that mean ε, and the sunlight is AM1.5G. The sphere is far smaller than the wavelength, and a value for a range is a mean over photon energy. The dip is the lowest clear local minimum from 390 to 750 nm, and its place is only rough.", "The lowest plasmon is taken as the first energy at which ε₁ rises through zero with an ε₂ under 2, or under 5 if that zero is sharp. The strongest peak of energy loss can lie far higher. Over 8 eV ε₁ often grazes zero, so the plasmon can be many eV wide, and another zero could have counted. Its energy hasn't been tested against measurement."], "values": {"unscreened_plasma_energy_of_free_electrons_eV": 7.8, "least_unscreened_plasma_energy_over_polarisations_eV": 6.58, "polarisation_of_plasmon_and_onset": "along a", "lowest_plasmon_eV": 12.02, "interband_onset_eV": null, "reflectance_percent": {"450 nm": 83, "550 nm": 81, "633 nm": 75, "650 nm": 75}, "permittivity_at_633_nm": {"ε1": -18, "ε2": 31}, "dip_in_reflectance": {"wavelength_nm": 720, "reflectance_percent": 71}, "interband_ε2": {"0.5 eV": 60, "0.75 eV": 36, "1 eV": 26, "1.25 eV": 30, "1.5 eV": 24, "2 eV": 30, "3 eV": 7.5, "5 eV": 1.4}, "plasmonic_quality_−ε1/ε2_at_633_nm": 0.59, "colour_CIELAB": {"L*": 92, "a*": -2, "b*": -2, "C*": 3}, "sunlight_absorbed_by_an_opaque_piece_percent": 19, "daylight_through_a_10_nm_film_percent": 12, "width_of_hyperbolic_range_eV": 0.0, "absorption_of_a_small_sphere_in_water_um2_per_um3": {"400 to 700 nm": 6.7, "700 to 1350 nm": 2.8}, "mean_interband_ε2_from_800_to_2500_nm": 33}, "structure": {"cell": {"a": 3.295, "b": 9.541, "c": 13.113}, "sites": [["Mg", "4g", 0, 0.3345, 0], ["Mg", "8l", 0, 0.3359, 0.3335], ["In", "2a", 0, 0, 0], ["Sn", "4i", 0, 0, 0.3344]], "relaxed_in": "r²SCAN", "starting_structure": "a calculated one from the Alexandria database"}, "ground_state": {"method": "r²SCAN", "program": "dft", "energy_above_hull_meV_per_atom": 131, "magnetic_order": "none"}, "notes_on_the_results": {"notes": ["The free electrons' plasma energy is 7.80 eV (8.5 along a, 8.1 along b and 6.6 along c). The plasmon is given for light polarised along a, where the crystal conducts best. With the transitions between bands, the lowest plasmon lies at 12.02 eV, where that polarisation's ε₁ rises through zero and ε₂, with the free electrons' part, is 0.09.", "Up to 8 eV, the mean ε₂ of the transitions between bands has a local peak of 30 at 2.0 eV. For light polarised along a, the ε₂ of the transitions between bands is already over 1 at 0.3 eV, the lowest energy that is looked at, so no onset is given. A clear window, in which it stays under 1 just above the plasmon, is looked for only where the plasmon lies under 5 eV.", "At 633 nm, by axis, ε is −26 + 22i along a, −25 + 21i along b and −3.1 + 49i along c. Depending on the polarisation, it reflects 80% along a, 79% along b and 68% along c, a contrast of 12 points.", "Between 0.5 and 5 eV, a small sphere of it in water absorbs with its most prominent peak at 1.68 eV, where its cross-section for each volume is 5.1 μm² per μm³ and ε is −1.6 + 22i for the polarisation that absorbs most. By 5 eV that cross-section has risen further, to 107. The sphere's plasmon needs ε₁ near −3.5 and a small ε₂.", "From 1.70 eV to 1.93 eV, ε₁ is negative for one polarisation and positive for another. But to count as hyperbolic it has to be larger in size than ε₂ in both, and no such range is 0.05 eV wide. Within that stretch it comes nearest at 1.80 eV, where ε is −30 + 25i along a, −29 + 26i along b and 7.5 + 31i along c."]}, "run_times": {"this_property": ["r²SCAN single point with independent-particle optics (9 atoms, 320 k-points, 160-point k-mesh for the optics, 112 bands, k·p interpolation between the k-points): 1.9 min on 4 vCPUs (AMD EPYC)."]}}